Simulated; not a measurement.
{"formula": "Ba4Nb2TeO12", "space_group": "R3m", "property": "refractive index and optical absorption", "method": {"name": "r²SCAN by independent particles, moved to HSE06's gap, without excitons, local fields, phonons or spin–orbit coupling", "program": "dft", "known_error": "In our tests on 54 crystals with direct gaps over 1.2 eV, it missed the refractive index measured below the gap by 3% on average, while Abbe numbers were about a quarter too high, and absorption near the edge was often only half the measured."}, "notes": ["If p, d or f levels of Te form a band edge, spin–orbit coupling mixes them, which can brighten a weak or forbidden transition, though not one that parity forbids, and can shrink the spread between polarisations.", "The onsets share the error of HSE06's gap. In our tests on 35 oxides of early transition metals to which it gave over 4 eV, HSE06's gap was always wider than the measured one, mostly an edge of absorption, by 1.0 eV on average.", "Coordinates of k are in the reciprocal axes of the conventional cell.", "The remaining notes are on the crystal's structure and ground state.", "In a wide-gap oxide of Ti, V, Nb, Ta, Mo or W, the gap in r²SCAN is typically 0 to 15% below the measured edge of absorption, by our tests."], "structure": {"cell": {"a": 5.793, "c": 28.393}, "sites": [["Ba", "3a", 0, 0, 0], ["Ba", "3a", 0, 0, 0.1478], ["Ba", "3a", 0, 0, 0.4228], ["Ba", "3a", 0, 0, 0.576], ["Nb", "3a", 0, 0, 0.2854], ["Nb", "3a", 0, 0, 0.8642], ["Te", "3a", 0, 0, 0.7063], ["O", "9b", 0.161, 0.839, 0.7402], ["O", "9b", 0.1695, 0.8305, 0.5023], ["O", "9b", 0.1711, 0.8289, 0.9172], ["O", "9b", 0.1721, 0.8279, 0.3299]], "relaxed_in": "r²SCAN", "starting_structure": "a guess, made by putting other elements into another crystal's structure, and relaxing or resizing it with learned potentials"}, "values": {"refractive_index_at_long_wavelengths": 2.05, "electronic_permittivity": 4.21, "refractive_index_at_589_nm": 2.1, "refractive_index_at_589_nm_by_polarisation": {"across c": 2.13, "along c": 2.04}, "birefringence_at_long_wavelengths": 0.086, "birefringence_at_589_nm": 0.094, "abbe_number": 32, "onset_of_direct_absorption_at_1_per_μm_eV": 4.6, "onset_above_band_gap_eV": 0.16, "onset_of_direct_absorption_at_10_per_μm_eV": 5.23, "direct_absorption_at_589_nm_per_μm": 0, "efficiency_of_an_ideal_solar_cell_0.5_μm_thick_by_direct_absorption_percent": 0.0}, "ground_state": {"method": "r²SCAN", "program": "dft", "energy_above_hull_meV_per_atom": 1, "magnetic_order": "none"}, "notes_on_the_results": {"notes": ["Every transition is moved up by 1.06 eV, which makes the least direct gap 4.47 eV, as in HSE06. The band gap in HSE06 is 4.43 eV, and without phonons nothing is absorbed between the two.", "The transition across r²SCAN's least direct gap, at the zone-boundary point k = (0, 0, 1.5), is forbidden or nearly so: its Kane energy 2|p|²/m is under 0.01 eV. The first transition at that point whose mean Kane energy is 1 eV or more lies 0.99 eV higher.", "Some polarisation reaches 1 per μm at 4.59 eV, and at 4.73 eV all of them do, a spread of 0.14 eV. By axis, it is first reached at 4.59 eV across c and 4.73 eV along c. In between, the strongest absorption falls back to 1.9 per μm, at 4.72 eV.", "Up to 11 eV, the mean ε₂, smoothed, has peaks of 5.3 at 5.9 eV, 5.2 at 6.6 eV and 6.5 at 10.1 eV."]}, "run_times": {"this_property": ["HSE06 single point with band energies (19 atoms, 25 k-points, bands at 4 k-points): 23 s on 16 vCPUs (AMD EPYC).", "r²SCAN single point with independent-particle optics, 2 runs (19 atoms, 64 k-points): 23 s (1 k-point for the optics, 61 empty bands) and 12 min (89 empty bands) on 4 vCPUs (AMD EPYC).", "Together these used 55 vCPU-minutes."]}}